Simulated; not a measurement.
{"formula": "Eu3AuO6", "space_group": "P-1", "property": "magnetic ordering temperature, exchange couplings and magnons", "method": {"name": "r²SCAN+U (U = 5.4 eV on Eu) linear response, with a classical Monte Carlo", "program": "The DFT code and UppASD 6.0.2", "known_error": "Our tests had too few crystals with such spins to give its error."}, "notes": ["These values belong to the calculated collinear order, which may well not be the real one, and another order would have others.", "The spins are turned slightly, with all the electrons free to relax, and the energy is mapped on E = −Σ J e·e over pairs of unit vectors, so a positive J favours parallel spins.", "The response is on a k-mesh of 128 points, with 112 empty bands and a smearing of 0.05 eV.", "The Curie–Weiss temperature is much rougher than an ordering temperature, and can have the wrong sign where couplings compete.", "With the same couplings, quantum spins S would have mean-field and Curie–Weiss temperatures (S + 1)/S times as large as these classical ones.", "The model leaves out the spins' dipolar energy, which matters where they order at a few kelvin.", "With a U the couplings and magnons may still be too strong. Classical spins order too low, which can hide that in the temperature.", "An element's sites are numbered as they come in the structure.", "The values leave out spin–orbit coupling.", "The remaining notes are on the crystal's structure and ground state.", "r²SCAN puts Eu's filled 4f levels too high, which narrows the gap of a compound of divalent Eu or closes it, and its volume can be 5% too small. It also binds trivalent Eu too weakly, by about 0.6 eV for each Eu atom beyond its usual error, in our test against measurement.", "Beside the open 4f shell of trivalent Ce, Eu or Yb, the gap in r²SCAN usually opens at the 4f levels, and was 4 to 8 times too narrow in our tests on five oxides.", "r²SCAN can choose the wrong magnetic order, or give one to a crystal that really has none."], "caution": "Some of these results are doubtful; see the notes after them.", "structure": {"cell": {"a": 3.732, "b": 5.598, "c": 7.016, "alpha": 91.1, "beta": 103.29, "gamma": 90.82}, "sites": [["Eu", "1a", 0, 0, 0], ["Eu", "2i", 0.3867, 0.4741, 0.7313], ["Au", "1b", 0, 0, 0.5], ["O", "2i", 0.1269, 0.7884, 0.2943], ["O", "2i", 0.16, 0.2976, 0.3833], ["O", "2i", 0.4859, 0.7456, 0.9801]], "relaxed_in": "r²SCAN", "starting_structure": "a measured one from the Crystallography Open Database"}, "values": {"curie_temperature_K": null}, "ground_state": {"method": "r²SCAN", "program": "dft", "energy_above_hull_meV_per_atom": 0, "magnetic_order": "ferromagnetic"}, "notes_on_the_results": {"notes": ["None of the figures below is given as a value, since its Eu has the moment of the trivalent ion, whose real orbital moment cancels its spin, so that the real crystal may lack the model's spins on Eu.", "In this calculation it is an insulator. Its spins are Eu1 6.00 and Eu2 6.00 μB, with what they induce around them.", "The chief couplings in meV, each with the first atom's number of such neighbours: Eu2–Eu2 +0.36 (1 at 3.55 Å), −0.17 (1 at 3.67 Å), +0.02 (2 at 3.73 Å); Eu1–Eu1 +0.06 (2 at 3.73 Å); Eu1–Eu2 −0.09 (2 at 3.74 Å), −0.29 (2 at 3.77 Å), −0.06 (2 at 3.88 Å), −0.05 (2 at 3.93 Å).", "All of one atom's couplings add up to: Eu1 −0.86, Eu2 −0.22 meV. The model fades them out between 7 and 14 Å, and each sum is of the faded ones, though the chief couplings are given whole.", "Cooled in UppASD, the model ends in another collinear order, 0.68 meV per spin below this order. In that state the Eu1–Eu2 pairs at 3.74 Å that are parallel in this order have a mean cosine of −1.00, and the Eu1–Eu2 pairs at 3.77 Å that are parallel in this order have a mean cosine of −1.00.", "In a classical Monte Carlo (UppASD) the cooled state orders at 2.4 K, against 3.7 K in mean field. That state isn't the collinear order that was calculated. Couplings from small turns may not hold so far from the calculated order, so they suggest only that turning some spins would lower it. In one direction the order has next to no stiffness, so the Monte Carlo's figure depends much on the shape of the sample that was simulated, and isn't given as a value. The Curie–Weiss temperature is −1.7 K for these classical spins.", "In our tests this response put near neighbours' couplings up to about 4 meV too far in favour of the order that it started from. With couplings as weak as these, that can decide whether the order is stable, and raise its temperature and its magnons' energies and speeds.", "The remaining notes are on the crystal's structure and ground state.", "Its Eu has a moment of about 6 μB, which marks it as trivalent, or nearly so. The real trivalent ion has no moment in its ground state, since its orbital moment, which is left out here, cancels its spin. r²SCAN also puts its one empty majority-spin 4f level at or just above the Fermi level, which closes any real gap or makes it far too narrow."]}, "run_times": {"this_property": ["r²SCAN+U single point (10 atoms, 108 k-points, spin-polarised, light settings): 26 s on 4 vCPUs (AMD EPYC).", "r²SCAN+U single point with exchange couplings (10 atoms, 128 k-points, spin-polarised): 5.6 min on 16 vCPUs (AMD EPYC).", "UppASD, classical Heisenberg Monte Carlo temperature scan with the model's ground state (3 spins and 350 couplings per cell, supercells of some thousands of spins): 31 s on 16 vCPUs (AMD EPYC).", "Together these used 1.7 vCPU-hours."]}}